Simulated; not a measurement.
{"formula": "CuVTe2", "space_group": "P2_1/m", "property": "magnetic ordering temperature, exchange couplings and magnons", "method": {"name": "r²SCAN linear response, with a classical Monte Carlo", "program": "The DFT code and UppASD 6.0.2"}, "notes": ["These values belong to the calculated collinear order, which may well not be the real one, and another order would have others.", "The spins are turned slightly, with all the electrons free to relax, and the energy is mapped on E = −Σ J e·e over pairs of unit vectors, so a positive J favours parallel spins.", "The Curie–Weiss temperature is much rougher than an ordering temperature, and can have the wrong sign where couplings compete.", "A coupling's neighbours are the number of such pairs that an atom of its first site has, on average.", "The values leave out spin–orbit coupling.", "The remaining notes are on the crystal's structure and ground state.", "r²SCAN can give a metal moments that are too large, or that the real one lacks, and can choose the wrong order."], "caution": "The crystal's structure or ground state is in some doubt; see the notes after the results.", "structure": {"cell": {"a": 6.804, "b": 4.039, "c": 7.08, "beta": 108.71}, "sites": [["Cu", "2e", 0.1029, 0.25, 0.095], ["V", "2e", 0.299, 0.25, 0.5043], ["Te", "2e", 0.5067, 0.25, 0.2398], ["Te", "2e", 0.9904, 0.25, 0.7078]], "relaxed_in": "r²SCAN", "starting_structure": "a calculated one from the Alexandria database"}, "values": {"curie_temperature_K": 309, "mean_field_temperature_K": 613, "curie_weiss_temperature_K": 613, "model_keeps_the_order": true, "magnon_bandwidth_meV": 270, "spin_wave_stiffness_meV_Å2": 314, "exchange_stiffness_pJ_per_m": 2.7, "mean_spins_with_what_they_induce_μB": {"V": 2.01}, "chief_couplings": [{"pair": "V–V", "distance_Å": 3.42, "neighbours": 2, "J_meV": 59.0}, {"pair": "V–V", "distance_Å": 4.04, "neighbours": 2, "J_meV": 9.5}, {"pair": "V–V", "distance_Å": 4.52, "neighbours": 2, "J_meV": 7.0}, {"pair": "V–V", "distance_Å": 7.28, "neighbours": 2, "J_meV": 2.3}, {"pair": "V–V", "distance_Å": 7.28, "neighbours": 2, "J_meV": -0.6}]}, "ground_state": {"method": "r²SCAN", "program": "dft", "energy_above_hull_meV_per_atom": 6, "magnetic_order": "ferromagnetic", "kind_of_order_is_decided_in_this_method": false}, "notes_on_the_results": {"notes": ["In this calculation it is a metal.", "All of one atom's couplings add up to: V +159 meV. The model fades them out between 12 and 24 Å, and each sum is of the faded ones, though the chief couplings are given whole.", "In the model this order is stable against every small turn, so no spiral, canting or other order lies lower.", "The magnons are from linear spin-wave theory without anisotropy. Their stiffness is the geometric mean of three principal values that run from 160 to 500 meV Å². The higher magnons would be broadened by the electrons' spin flips.", "The response is on a k-mesh of 504 points, with a smearing of 0.1 eV.", "A metal's distant couplings converge slowly. In our test on 142 metals of up to 16 atoms, by the force theorem, a k-mesh 1.5 times as fine, with the couplings faded out by 36 Å, changed the mean-field temperature by a median 1%. It changed those stiffnesses and magnon speeds that we would give as values by a median 3%, and one in ten by over 14%, and it reversed the order's stability against small turns in 9 of the metals.", "The remaining notes are on the crystal's structure and ground state.", "The magnetic order is undecided, since the lowest states are too close to rank with confidence."]}, "run_times": {"this_property": ["r²SCAN single point (8 atoms, 80 k-points, spin-polarised, light settings): 12 s on 4 vCPUs (AMD EPYC).", "r²SCAN single point with exchange couplings (8 atoms, 504 k-points, spin-polarised): 13 min on 8 vCPUs (Intel Xeon).", "UppASD, classical Heisenberg Monte Carlo temperature scan with the model's ground state and spin waves (2 spins and 630 couplings per cell, supercells of some thousands of spins): 4.9 min on 2 vCPUs (AMD EPYC).", "Together these used 1.9 vCPU-hours."]}}